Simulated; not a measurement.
{"series": "exchange with a surface group, as the face changes (reaction: Ge₂H₆(g) + H* → GeH₃* + GeH₄(g); crystal: Si; cover of the other sites: H)", "what_changes": "the face", "about": "These values are gathered from the members' own records, and the series may have further members that aren't given here. A pair of members is compared in the methods that have both. The methods disagree on it if two put it in opposite orders, each by more than any stated margin, and it's otherwise too close to tell if one is within that margin. Signs are counted likewise. A percentage is null where the mean size is within the margin. Agreement between methods doesn't show that they're right.", "quantities": [{"quantity": "the barrier from the lowest earlier minimum on the surface to the saddle, in eV", "methods_and_checks": ["Plane-wave PAW DFT on slabs in the DFT code, with no zero-point terms. A learned potential proposed the structures, r²SCAN+rVV10 converged them, and any other method is a single point on those. This sort of step hasn't been checked against measurements. Where 17 of our saddles' energies from the gas were set against experiments, mostly for small molecules on silicon and metals, r²SCAN+rVV10 was off by 0.38 eV on average (70% of their mean size), and too low in 16. On the same structures the error was 0.30 eV (55%) in rev-vdW-DF2, 0.28 eV (51%) in RPBE. RPBE has no dispersion term, so can put a state that dispersion binds, as it does a large adsorbed molecule, far too high. The methods' agreement is therefore also counted without it. A value “on a cluster” is a hybrid's on the slab, corrected to the named method on a cluster that is cut from it, and so isn't independent of that hybrid's."], "members": [{"member": "(001)-2×1 with rebonded SB steps, at a surface Si atom that is rebonded to a step", "r²SCAN+rVV10": 1.54, "CCSD(T) on a cluster": 1.72, "HSE06-D3(BJ)": 1.59, "rev-vdW-DF2": 1.38, "RPBE": 1.4, "ωB97M-V": 1.7}, {"member": "(001)-2×1 with unrebonded SB steps, at a surface Si atom at a step's edge", "r²SCAN+rVV10": 1.54, "CCSD(T) on a cluster": 1.71, "HSE06-D3(BJ)": 1.58, "rev-vdW-DF2": 1.4, "RPBE": 1.63, "ωB97M-V": 1.68}, {"member": "(001)-2×1, at a surface Si atom", "note": "Its own record lists a doubt.", "r²SCAN+rVV10": 1.78, "CCSD(T) on a cluster": 1.96, "HSE06-D3(BJ)": 1.88, "rev-vdW-DF2": 1.66, "RPBE": 1.42, "ωB97M-V": 1.94}, {"member": "(110), at a surface Si atom", "note": "Its own record lists a doubt.", "r²SCAN+rVV10": 1.5, "CCSD(T) on a cluster": 1.66, "HSE06-D3(BJ)": 1.56, "rev-vdW-DF2": 1.35, "RPBE": 1.55, "ωB97M-V": 1.65}, {"member": "(111), at a surface Si atom", "note": "Only a part of the step has a saddle."}], "agreement": {"margin": 0.03, "all methods but CCSD(T) on a cluster and RPBE": {"on_each_member's_sign": {"agree": 4, "disagree": 0}, "on_each_pair's_order": {"agree": 3, "disagree": 0, "too_close_to_tell": 3}}, "all methods": {"on_each_member's_sign": {"agree": 4, "disagree": 0}, "on_each_pair's_order": {"agree": 0, "disagree": 3, "too_close_to_tell": 3}}, "HSE06-D3(BJ) against r²SCAN+rVV10": {"on_each_member's_sign": {"agree": 4, "disagree": 0}, "on_each_pair's_order": {"agree": 3, "disagree": 0, "too_close_to_tell": 3}, "mean_difference": 0.0625, "mean_absolute_difference_as_percent_of_the_mean_size": 3.9, "mean_absolute_difference_in_changes_between_members_as_percent_of_their_mean_size": 22.6}, "rev-vdW-DF2 against r²SCAN+rVV10": {"on_each_member's_sign": {"agree": 4, "disagree": 0}, "on_each_pair's_order": {"agree": 4, "disagree": 0, "too_close_to_tell": 2}, "mean_difference": -0.143, "mean_absolute_difference_as_percent_of_the_mean_size": 9.0, "mean_absolute_difference_in_changes_between_members_as_percent_of_their_mean_size": 15.5}, "ωB97M-V against r²SCAN+rVV10": {"on_each_member's_sign": {"agree": 4, "disagree": 0}, "on_each_pair's_order": {"agree": 4, "disagree": 0, "too_close_to_tell": 2}, "mean_difference": 0.152, "mean_absolute_difference_as_percent_of_the_mean_size": 9.6, "mean_absolute_difference_in_changes_between_members_as_percent_of_their_mean_size": 8.3}, "CCSD(T) on a cluster against r²SCAN+rVV10": {"on_each_member's_sign": {"agree": 4, "disagree": 0}, "on_each_pair's_order": {"agree": 5, "disagree": 0, "too_close_to_tell": 1}, "mean_difference": 0.172, "mean_absolute_difference_as_percent_of_the_mean_size": 10.8, "mean_absolute_difference_in_changes_between_members_as_percent_of_their_mean_size": 8.3}, "RPBE against r²SCAN+rVV10": {"on_each_member's_sign": {"agree": 4, "disagree": 0}, "on_each_pair's_order": {"agree": 1, "disagree": 3, "too_close_to_tell": 2}, "mean_difference": -0.09, "mean_absolute_difference_as_percent_of_the_mean_size": 10.1, "mean_absolute_difference_in_changes_between_members_as_percent_of_their_mean_size": 183.3}}}, {"quantity": "the largest rise on the whole way from the reactants to the products, any desorption included, in eV", "methods_and_checks": ["Plane-wave PAW DFT on slabs in the DFT code, with no zero-point terms. A learned potential proposed the structures, r²SCAN+rVV10 converged them, and any other method is a single point on those. This sort of step hasn't been checked against measurements. Where 17 of our saddles' energies from the gas were set against experiments, mostly for small molecules on silicon and metals, r²SCAN+rVV10 was off by 0.38 eV on average (70% of their mean size), and too low in 16. On the same structures the error was 0.30 eV (55%) in rev-vdW-DF2, 0.28 eV (51%) in RPBE. RPBE has no dispersion term, so can put a state that dispersion binds, as it does a large adsorbed molecule, far too high. The methods' agreement is therefore also counted without it. A value “on a cluster” is a hybrid's on the slab, corrected to the named method on a cluster that is cut from it, and so isn't independent of that hybrid's."], "members": [{"member": "(001)-2×1 with rebonded SB steps, at a surface Si atom that is rebonded to a step", "r²SCAN+rVV10": 1.54, "CCSD(T) on a cluster": 1.72, "HSE06-D3(BJ)": 1.59, "rev-vdW-DF2": 1.38, "RPBE": 1.66, "ωB97M-V": 1.7}, {"member": "(001)-2×1 with unrebonded SB steps, at a surface Si atom at a step's edge", "r²SCAN+rVV10": 1.54, "CCSD(T) on a cluster": 1.71, "HSE06-D3(BJ)": 1.58, "rev-vdW-DF2": 1.4, "RPBE": 1.86, "ωB97M-V": 1.68}, {"member": "(001)-2×1, at a surface Si atom", "note": "Its own record lists a doubt.", "r²SCAN+rVV10": 1.78, "CCSD(T) on a cluster": 1.96, "HSE06-D3(BJ)": 1.88, "rev-vdW-DF2": 1.66, "RPBE": 1.8, "ωB97M-V": 1.94}, {"member": "(110), at a surface Si atom", "note": "Its own record lists a doubt.", "r²SCAN+rVV10": 1.5, "CCSD(T) on a cluster": 1.66, "HSE06-D3(BJ)": 1.56, "rev-vdW-DF2": 1.35, "RPBE": 1.71, "ωB97M-V": 1.65}, {"member": "(111), at a surface Si atom", "note": "Its own record lists a doubt. One of its bonds parts where no saddle was located, so its value may be too low.", "r²SCAN+rVV10": 1.51, "CCSD(T) on a cluster": 1.66, "HSE06-D3(BJ)": 1.55, "rev-vdW-DF2": 1.36, "RPBE": 1.61, "ωB97M-V": 1.62}], "agreement": {"margin": 0.03, "all methods but CCSD(T) on a cluster and RPBE": {"on_each_member's_sign": {"agree": 5, "disagree": 0}, "on_each_pair's_order": {"agree": 4, "disagree": 0, "too_close_to_tell": 6}}, "all methods": {"on_each_member's_sign": {"agree": 5, "disagree": 0}, "on_each_pair's_order": {"agree": 3, "disagree": 2, "too_close_to_tell": 5}}, "HSE06-D3(BJ) against r²SCAN+rVV10": {"on_each_member's_sign": {"agree": 5, "disagree": 0}, "on_each_pair's_order": {"agree": 4, "disagree": 0, "too_close_to_tell": 6}, "mean_difference": 0.058, "mean_absolute_difference_as_percent_of_the_mean_size": 3.7, "mean_absolute_difference_in_changes_between_members_as_percent_of_their_mean_size": 23.7}, "rev-vdW-DF2 against r²SCAN+rVV10": {"on_each_member's_sign": {"agree": 5, "disagree": 0}, "on_each_pair's_order": {"agree": 5, "disagree": 0, "too_close_to_tell": 5}, "mean_difference": -0.144, "mean_absolute_difference_as_percent_of_the_mean_size": 9.1, "mean_absolute_difference_in_changes_between_members_as_percent_of_their_mean_size": 15.3}, "ωB97M-V against r²SCAN+rVV10": {"on_each_member's_sign": {"agree": 5, "disagree": 0}, "on_each_pair's_order": {"agree": 5, "disagree": 0, "too_close_to_tell": 5}, "mean_difference": 0.144, "mean_absolute_difference_as_percent_of_the_mean_size": 9.1, "mean_absolute_difference_in_changes_between_members_as_percent_of_their_mean_size": 20.3}, "CCSD(T) on a cluster against r²SCAN+rVV10": {"on_each_member's_sign": {"agree": 5, "disagree": 0}, "on_each_pair's_order": {"agree": 6, "disagree": 0, "too_close_to_tell": 4}, "mean_difference": 0.168, "mean_absolute_difference_as_percent_of_the_mean_size": 10.7, "mean_absolute_difference_in_changes_between_members_as_percent_of_their_mean_size": 13.6}, "RPBE against r²SCAN+rVV10": {"on_each_member's_sign": {"agree": 5, "disagree": 0}, "on_each_pair's_order": {"agree": 4, "disagree": 2, "too_close_to_tell": 4}, "mean_difference": 0.154, "mean_absolute_difference_as_percent_of_the_mean_size": 9.8, "mean_absolute_difference_in_changes_between_members_as_percent_of_their_mean_size": 120.3}}}, {"quantity": "the saddle's energy from the gas, in eV", "methods_and_checks": ["Plane-wave PAW DFT on slabs in the DFT code, with no zero-point terms. A learned potential proposed the structures, r²SCAN+rVV10 converged them, and any other method is a single point on those. This sort of step hasn't been checked against measurements. Where 17 of our saddles' energies from the gas were set against experiments, mostly for small molecules on silicon and metals, r²SCAN+rVV10 was off by 0.38 eV on average (70% of their mean size), and too low in 16. On the same structures the error was 0.30 eV (55%) in rev-vdW-DF2, 0.28 eV (51%) in RPBE. RPBE has no dispersion term, so can put a state that dispersion binds, as it does a large adsorbed molecule, far too high. The methods' agreement is therefore also counted without it. A value “on a cluster” is a hybrid's on the slab, corrected to the named method on a cluster that is cut from it, and so isn't independent of that hybrid's."], "members": [{"member": "(001)-2×1 with rebonded SB steps, at a surface Si atom that is rebonded to a step", "r²SCAN+rVV10": 1.18, "CCSD(T) on a cluster": 1.23, "HSE06-D3(BJ)": 1.07, "rev-vdW-DF2": 1.02, "RPBE": 1.66, "ωB97M-V": 1.21}, {"member": "(001)-2×1 with unrebonded SB steps, at a surface Si atom at a step's edge", "r²SCAN+rVV10": 1.22, "CCSD(T) on a cluster": 1.28, "HSE06-D3(BJ)": 1.11, "rev-vdW-DF2": 1.07, "RPBE": 1.86, "ωB97M-V": 1.24}, {"member": "(001)-2×1, at a surface Si atom", "note": "Its own record lists a doubt.", "r²SCAN+rVV10": 1.44, "CCSD(T) on a cluster": 1.49, "HSE06-D3(BJ)": 1.34, "rev-vdW-DF2": 1.32, "RPBE": 1.8, "ωB97M-V": 1.45}, {"member": "(110), at a surface Si atom", "note": "Its own record lists a doubt.", "r²SCAN+rVV10": 1.27, "CCSD(T) on a cluster": 1.36, "HSE06-D3(BJ)": 1.2, "rev-vdW-DF2": 1.11, "RPBE": 1.71, "ωB97M-V": 1.35}, {"member": "(111), at a surface Si atom", "note": "Only a part of the step has a saddle."}], "agreement": {"margin": 0.03, "all methods but CCSD(T) on a cluster and RPBE": {"on_each_member's_sign": {"agree": 4, "disagree": 0}, "on_each_pair's_order": {"agree": 5, "disagree": 0, "too_close_to_tell": 1}}, "all methods": {"on_each_member's_sign": {"agree": 4, "disagree": 0}, "on_each_pair's_order": {"agree": 3, "disagree": 2, "too_close_to_tell": 1}}, "HSE06-D3(BJ) against r²SCAN+rVV10": {"on_each_member's_sign": {"agree": 4, "disagree": 0}, "on_each_pair's_order": {"agree": 6, "disagree": 0}, "mean_difference": -0.0975, "mean_absolute_difference_as_percent_of_the_mean_size": 7.6, "mean_absolute_difference_in_changes_between_members_as_percent_of_their_mean_size": 15.7}, "rev-vdW-DF2 against r²SCAN+rVV10": {"on_each_member's_sign": {"agree": 4, "disagree": 0}, "on_each_pair's_order": {"agree": 6, "disagree": 0}, "mean_difference": -0.147, "mean_absolute_difference_as_percent_of_the_mean_size": 11.5, "mean_absolute_difference_in_changes_between_members_as_percent_of_their_mean_size": 15.7}, "ωB97M-V against r²SCAN+rVV10": {"on_each_member's_sign": {"agree": 4, "disagree": 0}, "on_each_pair's_order": {"agree": 5, "disagree": 0, "too_close_to_tell": 1}, "mean_difference": 0.035, "mean_absolute_difference_as_percent_of_the_mean_size": 2.7, "mean_absolute_difference_in_changes_between_members_as_percent_of_their_mean_size": 26.5}, "CCSD(T) on a cluster against r²SCAN+rVV10": {"on_each_member's_sign": {"agree": 4, "disagree": 0}, "on_each_pair's_order": {"agree": 6, "disagree": 0}, "mean_difference": 0.0625, "mean_absolute_difference_as_percent_of_the_mean_size": 4.9, "mean_absolute_difference_in_changes_between_members_as_percent_of_their_mean_size": 15.7}, "RPBE against r²SCAN+rVV10": {"on_each_member's_sign": {"agree": 4, "disagree": 0}, "on_each_pair's_order": {"agree": 4, "disagree": 2}, "mean_difference": 0.48, "mean_absolute_difference_as_percent_of_the_mean_size": 37.6, "mean_absolute_difference_in_changes_between_members_as_percent_of_their_mean_size": 106.0}}}, {"quantity": "the adsorption energy, in eV", "methods_and_checks": ["Plane-wave PAW DFT on slabs in the DFT code, with no zero-point terms. A learned potential proposed the structures, r²SCAN+rVV10 converged them, and any other method is a single point on those. This sort of step hasn't been checked against measurements. Where 17 of our saddles' energies from the gas were set against experiments, mostly for small molecules on silicon and metals, r²SCAN+rVV10 was off by 0.38 eV on average (70% of their mean size), and too low in 16. On the same structures the error was 0.30 eV (55%) in rev-vdW-DF2, 0.28 eV (51%) in RPBE. RPBE has no dispersion term, so can put a state that dispersion binds, as it does a large adsorbed molecule, far too high. The methods' agreement is therefore also counted without it. A value “on a cluster” is a hybrid's on the slab, corrected to the named method on a cluster that is cut from it, and so isn't independent of that hybrid's."], "members": [{"member": "(001)-2×1 with rebonded SB steps, at a surface Si atom that is rebonded to a step", "r²SCAN+rVV10": -0.37, "CCSD(T) on a cluster": -0.49, "HSE06-D3(BJ)": -0.53, "rev-vdW-DF2": -0.36, "RPBE": 0.26, "ωB97M-V": -0.49}, {"member": "(001)-2×1 with unrebonded SB steps, at a surface Si atom at a step's edge", "r²SCAN+rVV10": -0.32, "CCSD(T) on a cluster": -0.43, "HSE06-D3(BJ)": -0.47, "rev-vdW-DF2": -0.33, "RPBE": 0.23, "ωB97M-V": -0.43}, {"member": "(001)-2×1, at a surface Si atom", "note": "Its own record lists a doubt.", "r²SCAN+rVV10": -0.35, "CCSD(T) on a cluster": -0.47, "HSE06-D3(BJ)": -0.54, "rev-vdW-DF2": -0.34, "RPBE": 0.38, "ωB97M-V": -0.49}, {"member": "(110), at a surface Si atom", "note": "Its own record lists a doubt.", "r²SCAN+rVV10": -0.23, "CCSD(T) on a cluster": -0.3, "HSE06-D3(BJ)": -0.36, "rev-vdW-DF2": -0.24, "RPBE": 0.16, "ωB97M-V": -0.3}, {"member": "(111), at a surface Si atom", "note": "Its own record lists a doubt.", "r²SCAN+rVV10": -0.2, "CCSD(T) on a cluster": -0.28, "HSE06-D3(BJ)": -0.36, "rev-vdW-DF2": -0.23, "RPBE": 0.14, "ωB97M-V": -0.28}], "agreement": {"margin": 0.03, "all methods but CCSD(T) on a cluster and RPBE": {"on_each_member's_sign": {"agree": 5, "disagree": 0}, "on_each_pair's_order": {"agree": 6, "disagree": 0, "too_close_to_tell": 4}}, "all methods": {"on_each_member's_sign": {"agree": 0, "disagree": 5}, "on_each_pair's_order": {"agree": 0, "disagree": 7, "too_close_to_tell": 3}}, "HSE06-D3(BJ) against r²SCAN+rVV10": {"on_each_member's_sign": {"agree": 5, "disagree": 0}, "on_each_pair's_order": {"agree": 7, "disagree": 0, "too_close_to_tell": 3}, "mean_difference": -0.158, "mean_absolute_difference_as_percent_of_the_mean_size": 53.7, "mean_absolute_difference_in_changes_between_members_as_percent_of_their_mean_size": 28.3}, "rev-vdW-DF2 against r²SCAN+rVV10": {"on_each_member's_sign": {"agree": 5, "disagree": 0}, "on_each_pair's_order": {"agree": 6, "disagree": 0, "too_close_to_tell": 4}, "mean_difference": -0.006, "mean_absolute_difference_as_percent_of_the_mean_size": 4.8, "mean_absolute_difference_in_changes_between_members_as_percent_of_their_mean_size": 21.7}, "ωB97M-V against r²SCAN+rVV10": {"on_each_member's_sign": {"agree": 5, "disagree": 0}, "on_each_pair's_order": {"agree": 7, "disagree": 0, "too_close_to_tell": 3}, "mean_difference": -0.104, "mean_absolute_difference_as_percent_of_the_mean_size": 35.4, "mean_absolute_difference_in_changes_between_members_as_percent_of_their_mean_size": 39.1}, "CCSD(T) on a cluster against r²SCAN+rVV10": {"on_each_member's_sign": {"agree": 5, "disagree": 0}, "on_each_pair's_order": {"agree": 7, "disagree": 0, "too_close_to_tell": 3}, "mean_difference": -0.1, "mean_absolute_difference_as_percent_of_the_mean_size": 34.0, "mean_absolute_difference_in_changes_between_members_as_percent_of_their_mean_size": 30.4}, "RPBE against r²SCAN+rVV10": {"on_each_member's_sign": {"agree": 0, "disagree": 5}, "on_each_pair's_order": {"agree": 0, "disagree": 6, "too_close_to_tell": 4}, "mean_difference": 0.528, "mean_absolute_difference_as_percent_of_the_mean_size": 179.6, "mean_absolute_difference_in_changes_between_members_as_percent_of_their_mean_size": 221.7}}}, {"quantity": "the reaction energy, in eV", "methods_and_checks": ["Plane-wave PAW DFT on slabs in the DFT code, with no zero-point terms. A learned potential proposed the structures, r²SCAN+rVV10 converged them, and any other method is a single point on those. This sort of step hasn't been checked against measurements. Where 17 of our saddles' energies from the gas were set against experiments, mostly for small molecules on silicon and metals, r²SCAN+rVV10 was off by 0.38 eV on average (70% of their mean size), and too low in 16. On the same structures the error was 0.30 eV (55%) in rev-vdW-DF2, 0.28 eV (51%) in RPBE. RPBE has no dispersion term, so can put a state that dispersion binds, as it does a large adsorbed molecule, far too high. The methods' agreement is therefore also counted without it. A value “on a cluster” is a hybrid's on the slab, corrected to the named method on a cluster that is cut from it, and so isn't independent of that hybrid's."], "members": [{"member": "(001)-2×1 with rebonded SB steps, at a surface Si atom that is rebonded to a step", "r²SCAN+rVV10": -0.14, "CCSD(T) on a cluster": -0.17, "HSE06-D3(BJ)": -0.25, "rev-vdW-DF2": -0.16, "RPBE": 0.02, "ωB97M-V": -0.15}, {"member": "(001)-2×1 with unrebonded SB steps, at a surface Si atom at a step's edge", "r²SCAN+rVV10": 0.0, "CCSD(T) on a cluster": -0.05, "HSE06-D3(BJ)": -0.13, "rev-vdW-DF2": 0.01, "RPBE": 0.35, "ωB97M-V": -0.04}, {"member": "(001)-2×1, at a surface Si atom", "note": "Its own record lists a doubt.", "r²SCAN+rVV10": -0.15, "CCSD(T) on a cluster": -0.18, "HSE06-D3(BJ)": -0.26, "rev-vdW-DF2": -0.17, "RPBE": 0.03, "ωB97M-V": -0.16}, {"member": "(110), at a surface Si atom", "note": "Its own record lists a doubt.", "r²SCAN+rVV10": -0.06, "CCSD(T) on a cluster": -0.1, "HSE06-D3(BJ)": -0.18, "rev-vdW-DF2": -0.07, "RPBE": 0.22, "ωB97M-V": -0.09}, {"member": "(111), at a surface Si atom", "note": "Its own record lists a doubt.", "r²SCAN+rVV10": -0.17, "CCSD(T) on a cluster": -0.21, "HSE06-D3(BJ)": -0.29, "rev-vdW-DF2": -0.18, "RPBE": 0.07, "ωB97M-V": -0.2}], "agreement": {"margin": 0.03, "all methods but CCSD(T) on a cluster and RPBE": {"on_each_member's_sign": {"agree": 4, "disagree": 0, "too_close_to_tell": 1}, "on_each_pair's_order": {"agree": 7, "disagree": 0, "too_close_to_tell": 3}}, "all methods": {"on_each_member's_sign": {"agree": 0, "disagree": 3, "too_close_to_tell": 2}, "on_each_pair's_order": {"agree": 7, "disagree": 2, "too_close_to_tell": 1}}, "HSE06-D3(BJ) against r²SCAN+rVV10": {"on_each_member's_sign": {"agree": 4, "disagree": 0, "too_close_to_tell": 1}, "on_each_pair's_order": {"agree": 7, "disagree": 0, "too_close_to_tell": 3}, "mean_difference": -0.118, "mean_absolute_difference_as_percent_of_the_mean_size": 113.5, "mean_absolute_difference_in_changes_between_members_as_percent_of_their_mean_size": 11.6}, "rev-vdW-DF2 against r²SCAN+rVV10": {"on_each_member's_sign": {"agree": 4, "disagree": 0, "too_close_to_tell": 1}, "on_each_pair's_order": {"agree": 7, "disagree": 0, "too_close_to_tell": 3}, "mean_difference": -0.01, "mean_absolute_difference_as_percent_of_the_mean_size": 13.5, "mean_absolute_difference_in_changes_between_members_as_percent_of_their_mean_size": 16.3}, "ωB97M-V against r²SCAN+rVV10": {"on_each_member's_sign": {"agree": 4, "disagree": 0, "too_close_to_tell": 1}, "on_each_pair's_order": {"agree": 7, "disagree": 0, "too_close_to_tell": 3}, "mean_difference": -0.024, "mean_absolute_difference_as_percent_of_the_mean_size": 23.1, "mean_absolute_difference_in_changes_between_members_as_percent_of_their_mean_size": 18.6}, "CCSD(T) on a cluster against r²SCAN+rVV10": {"on_each_member's_sign": {"agree": 4, "disagree": 0, "too_close_to_tell": 1}, "on_each_pair's_order": {"agree": 7, "disagree": 0, "too_close_to_tell": 3}, "mean_difference": -0.038, "mean_absolute_difference_as_percent_of_the_mean_size": 36.5, "mean_absolute_difference_in_changes_between_members_as_percent_of_their_mean_size": 11.6}, "RPBE against r²SCAN+rVV10": {"on_each_member's_sign": {"agree": 0, "disagree": 2, "too_close_to_tell": 3}, "on_each_pair's_order": {"agree": 7, "disagree": 0, "too_close_to_tell": 3}, "mean_difference": 0.242, "mean_absolute_difference_as_percent_of_the_mean_size": 232.7, "mean_absolute_difference_in_changes_between_members_as_percent_of_their_mean_size": 111.6}}}]}